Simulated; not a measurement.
{"formula": "BaEu2Mn2O7", "space_group": "Cmcm", "property": "electric field gradients and quadrupole couplings", "method": {"name": "r²SCAN+U (U = 1.7 eV on Mn)", "program": "dft", "known_error": "In our tests on 74 crystals, none a known magnet or with a U, 83 quadrupole couplings lay typically 10% from the measured ones, but small ones can be far off, and in four salts with nearly degenerate d orbitals Fe's Mössbauer splittings were mostly 1.6 to 3 times too large."}, "notes": ["The gradients are for atoms at rest. Vzz is the tensor's principal value of largest size. A coupling is the size of eQVzz/h, for the isotope's tabulated quadrupole moment Q (Stone, IAEA, INDC(NDS)-0833, 2021). A site's number counts its element's sites in the structure's order.", "Spin–orbit coupling is left out, which can move the gradients at and beside Eu. In our tests it moved some heavy elements' by next to nothing, and Bi's in Bi₂Se₃ by over half.", "The gradients are those of the magnetic state, whose order, uneven filling of the orbitals or slight distortion can give a site a gradient or an asymmetry that the structure's symmetry forbids. Where it makes a site's atoms differ, the largest is given. An NQR line leaves out the hyperfine field of that order, which would split it.", "The remaining notes are on the crystal's structure and ground state.", "r²SCAN can make the volume of a compound of divalent Eu 5% too small. It also binds trivalent Eu too weakly, by about 0.6 eV for each Eu atom beyond its usual error, in our test against measurement.", "r²SCAN+U can choose the wrong magnetic order, or give one to a crystal that really has none."], "caution": "Some of these results are doubtful; see the notes after them.", "structure": {"cell": {"a": 19.944, "b": 5.538, "c": 5.517}, "sites": [["Ba", "4c", 0, 0.2473, 0.25], ["Eu", "8g", 0.1835, 0.2361, 0.25], ["Mn", "8g", 0.1007, 0.7488, 0.25], ["O", "4c", 0, 0.7351, 0.25], ["O", "8e", 0.1021, 0, 0], ["O", "8e", 0.3891, 0, 0], ["O", "8g", 0.2027, 0.7857, 0.25]], "relaxed_in": "r²SCAN+U (U = 1.7 eV on Mn)", "starting_structure": "a calculated one from the Materials Project"}, "values": {"sites": {"Ba": {"Vzz_1e21_V_per_m2": 7.04, "asymmetry": 0.05, "isotope": "137Ba", "quadrupole_coupling_size_MHz": 40.2, "highest_NQR_line_MHz": 20.1}, "Eu": {"Vzz_1e21_V_per_m2": null}, "Mn": {"Vzz_1e21_V_per_m2": 1.69, "asymmetry": 0.08, "Vzz_axis": "along a (towards a neighbouring O)", "isotope": "55Mn", "quadrupole_coupling_size_MHz": 13.5, "highest_NQR_line_MHz": 4.04}, "O1": {"Vzz_1e21_V_per_m2": 11.3, "asymmetry": 0.0, "isotope": "17O", "quadrupole_coupling_size_MHz": 6.99, "highest_NQR_line_MHz": 2.1}, "O2": {"Vzz_1e21_V_per_m2": 9.06, "asymmetry": 0.15, "isotope": "17O", "quadrupole_coupling_size_MHz": 5.61, "highest_NQR_line_MHz": 1.67}, "O3": {"Vzz_1e21_V_per_m2": 8.57, "asymmetry": 0.05, "isotope": "17O", "quadrupole_coupling_size_MHz": 5.31, "highest_NQR_line_MHz": 1.59}, "O4": {"Vzz_1e21_V_per_m2": 3.43, "asymmetry": 0.28, "isotope": "17O", "quadrupole_coupling_size_MHz": 2.12, "highest_NQR_line_MHz": 0.627}}}, "ground_state": {"method": "r²SCAN+U", "program": "dft", "energy_above_hull_meV_per_atom": 0, "magnetic_order": "ferromagnetic", "kind_of_order_is_decided_in_this_method": false}, "notes_on_the_results": {"notes": ["In 10²¹ V/m², Vzz comes out as −15.2 (asymmetry 0.35) at Eu. That isn't given as a value, since the f shell isn't half full, and this calculation can't be relied on for which of its orbitals are filled.", "At Mn, a coarser mesh of k-points changes the gradient by 11%.", "Among the atoms of Mn, Vzz lies along 2 different directions.", "By Löwdin's projections, Mn's d orbitals hold 5.04 electrons, and dxy + dx²−y² − (dxz + dyz)/2 − dz² is 0.00, with z along the axis of Vzz. These counts move charge from anions to cations, so they compare only between sites with like neighbours, and to about 0.03 electron. A positive imbalance makes Vzz more positive, but uneven p orbitals, which aren't counted, often outweigh it.", "At Ba, O1, O2, O3 and O4, a coarser mesh of k-points may change the gradient by up to a quarter, or by 0.04 × 10²¹ V/m² where it is small.", "The remaining notes are on the crystal's structure and ground state.", "Its Eu has a moment of about 6 μB, which marks it as trivalent, or nearly so. The real trivalent ion has no moment in its ground state, since its orbital moment, which is left out here, cancels its spin. r²SCAN+U also puts its one empty majority-spin 4f level at or just above the Fermi level, which closes any real gap or makes it far too narrow.", "The magnetic order is undecided, since the lowest states are too close to rank with confidence.", "The electrons with a U may settle in several states, and this is the lowest that a search found in this cell.", "r²SCAN puts europium's filled 4f states too high, which often closes a gap, and then makes its magnetic order unreliable. In that functional the crystal's electrons nearly fill whole bands, so the real one may well be a semiconductor."]}, "run_times": {"this_property": ["r²SCAN+U single point with electric field gradients, 2 runs (24 atoms, spin-polarised): 5.2 min (320 k-points) and 7.2 min (720 k-points) on 16 vCPUs (AMD EPYC).", "r²SCAN+U single point (24 atoms, 320 k-points, spin-polarised): 4.3 min on 16 vCPUs (AMD EPYC).", "Together these used 4.4 vCPU-hours."]}}